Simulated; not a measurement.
{"formula": "BaMnN2", "space_group": "Cmce", "property": "altermagnetism and spin splitting", "method": {"name": "r²SCAN", "program": "dft", "known_error": "Its classing of a given order agreed with a second analysis for all 137 antiferromagnets in our tests, so it is as sure as the calculated order and structure."}, "notes": ["In the calculated order, spins are opposed in all of the Mn–Mn pairs at 2.44 Å and in none at 3.40 Å. The real crystal's pattern can be another.", "The remaining notes are on the crystal's structure and ground state.", "r²SCAN can give a metal moments that are too large, or that the real one lacks, and can choose the wrong order."], "caution": "The crystal's structure or ground state is in some doubt; see the notes after the results.", "structure": {"cell": {"a": 5.839, "b": 11.382, "c": 7.741}, "sites": [["Ba", "8f", 0, 0.1606, 0.0634], ["Mn", "8f", 0, 0.0529, 0.6371], ["N", "8e", 0.25, 0.3985, 0.25], ["N", "8f", 0, 0.108, 0.4135]], "relaxed_in": "r²SCAN", "starting_structure": "a calculated one from the Materials Project"}, "values": {"is_altermagnet": false, "largest_spin_moment_within_a_sphere_μB": 1.93, "best_other_order_less_best_altermagnet_meV_per_magnetic_atom": -171}, "ground_state": {"method": "r²SCAN", "program": "dft", "energy_above_hull_meV_per_atom": 0, "magnetic_order": "antiferromagnetic"}, "notes_on_the_results": {"notes": ["It isn't an altermagnet, since a translation takes one spin's atoms to the other's, which makes the two spins' bands the same at every k-point. Of the orders that were searched, the best altermagnet lies 171 meV per Mn higher. That compares the best order of each sort on the structure and k-points of the search's rougher runs, and so leaves out what each gains by relaxing.", "The remaining notes are on the crystal's structure and ground state.", "Without a U, r²SCAN may turn an insulating nitride with moments into a metal: in our tests HSE06 opened a gap of over 0.3 eV in 12 of 40 such metals."]}}